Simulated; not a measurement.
{"formula": "KPbCrCl6", "space_group": "P312", "property": "orbital make-up of the electronic states", "method": {"name": "r²SCAN+U+rVV10 (U = 1 eV on Cr), with Löwdin's projections of the states", "program": "our DFT code", "known_error": "In our tests on eleven compounds of Cr to Ni, VASP's U, which acts on other orbitals than our DFT code's, gave the d states 1 to 9 points more of the valence edge, in one made the lowest empty state another band's, and moved the d states' centre up by up to 0.4 eV and the anion's p down by up to 0.6 in the five where those were compared, while another choice of orbitals often changes a share by 10 to 60% of itself."}, "notes": ["Our DFT code projects the states on free atoms' orbitals, made orthogonal by Löwdin's method, and our own script averages over energy, so counts and shares are approximate.", "A shell's centre is the mean energy of the middle 80% of its filled states, over all its element's atoms, and its marks are the means around their 10% and 90% points. Its count includes its share of the bonds, so a formally empty shell has one too.", "Energies are from the valence-band top, and states are counted down to −17 eV. A shell may have gaps between its marks, so its centre is a mean and needn't be a level. Weight in a distant band can pull a mark far out, and the centre too.", "The U lowers the filled states of the shell that it acts on and raises the empty ones, so these figures depend on its size.", "The shares of the highest filled and the lowest empty state are means over any states that are degenerate with them. Those within 0.3 eV can differ, since a flatter band nearby can outweigh that state.", "The rest of the states lies in shells that aren't named, such as most elements' outer s, or in no orbital, as between the atoms. Most metals' empty p shells aren't projected on, so their neighbours' counts and shares take in part of that weight.", "These states are calculated without spin–orbit coupling, which would split Pb 6p.", "The remaining notes are on the crystal's structure and ground state.", "In our tests on five chlorides and bromides, the gap in r²SCAN with a U was up to 1.5 eV too narrow.", "r²SCAN+U+rVV10 can choose the wrong magnetic order, or give one to a crystal that really has none."], "values": {"filled_shells": {"K 3p": {"electrons_per_atom": 6.0, "centre_eV": -11.84, "lower_mark_eV": -11.9, "upper_mark_eV": -11.8}, "Pb 6s": {"electrons_per_atom": 2.0, "centre_eV": -5.8, "lower_mark_eV": -7.4, "upper_mark_eV": -0.1}, "Pb 6p": {"electrons_per_atom": 1.2, "centre_eV": null, "lower_mark_eV": null, "upper_mark_eV": -1.4}, "Cr 3d": {"electrons_per_atom": 4.4, "centre_eV": -2.36, "lower_mark_eV": -4.7, "upper_mark_eV": -0.7}, "Cl 3p": {"electrons_per_atom": 5.5, "centre_eV": -1.98, "lower_mark_eV": -3.5, "upper_mark_eV": -0.7}}, "shares_within_0.3_eV_of_the_valence_band_top_percent": {"Cl 3p": 72, "Pb 6s": 17, "Cr 3d": 9, "the rest": 1}, "shares_within_0.3_eV_of_the_conduction_band_bottom_percent": {"Cr 3d": 61, "Cl 3p": 30, "Pb 6p": 2, "the rest": 7}, "shares_of_the_highest_filled_state_percent": {"Cl 3p": 72, "Pb 6s": 17, "Cr 3d": 9, "the rest": 1}, "shares_of_the_lowest_empty_state_percent": {"Cr 3d": 61, "Cl 3p": 28, "Pb 6p": 3, "the rest": 8}}, "structure": {"cell": {"a": 6.927, "c": 6.296}, "sites": [["K", "1a", 0, 0, 0], ["Pb", "1d", "1/3", "2/3", 0.5], ["Cr", "1f", "2/3", "1/3", 0.5], ["Cl", "6l", 0.3922, 0.0551, 0.7215]], "relaxed_in": "r²SCAN+U+rVV10 (U = 1 eV on Cr)", "starting_structure": "a calculated one from the Alexandria database"}, "ground_state": {"method": "r²SCAN+U+rVV10", "program": "our DFT code", "energy_above_hull_meV_per_atom": 58, "magnetic_order": "antiferromagnetic"}, "notes_on_the_results": {"notes": ["Part of Pb 6p lies far down, among the s bands, which pull its lower mark down to −14.3 eV, and can pull its centre too, which comes out at −4.39 eV, so neither is given as a value.", "The highest energy at which K 3p holds most of the states is −11.80 eV, and the next band begins 4.90 eV above that."]}, "run_times": {"this_property": ["Our DFT code, r²SCAN+U+rVV10 single point with density of states (18 atoms, 36 k-points, 441-point k-mesh for the density of states, spin-polarised): 1.8 min on 16 vCPUs (AMD EPYC)."]}}